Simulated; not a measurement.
{"formula": "SrMoO4", "space_group": "I4_1/a", "property": "the optical frequencies, with the atoms that move in each", "method": {"name": "lattice dynamics at Γ, starting from the crystal as relaxed in PBE+U (U = 4.38 eV on Mo)", "program": "our DFT code", "run_in": "PBE+U", "as_run": ["Our DFT code calculated the vibrations at Γ by perturbation theory in PBE+U, for the relaxed crystal."], "in_general": "The harmonic frequencies at the zone centre of the primitive cell are calculated in the ground state's own method and magnetic order, for a metal or an insulator. They leave out the longitudinal shift, anharmonicity and the rest of the zone, so they can't show that a crystal is stable. Against 15 or more crystals' measurements, r²SCAN's and HSE06's highest frequency was typically 2 or 3% off, more if soft. Our DFT code gives the force constants, or VASP the forces on displaced atoms, from which our own scripts take them. The scripts impose the crystal's symmetry and the acoustic sum rule, and find the modes."}, "notes": ["Our DFT code calculated the vibrations at Γ by perturbation theory in PBE+U, for the relaxed crystal."], "structure": {"origin_choice": 2, "cell": {"a": 5.468, "c": 12.171}, "sites": [["Sr", "4a", 0, 0.25, 0.125], ["Mo", "4b", 0, 0.25, 0.625], ["O", "16f", 0.1345, 0.0127, 0.7056]], "relaxed_in": "PBE+U (U = 4.38 eV on Mo)", "starting_structure": "a measured one from the Crystallography Open Database"}, "values": {"lowest_optical_vibration_at_Γ_in_cm⁻¹": 96, "highest_vibration_at_Γ_without_the_longitudinal_shift_in_cm⁻¹": 872}, "notes_on_the_results": {"notes": ["Optical vibrations at Γ in cm⁻¹, each with the element that has the largest share of its kinetic energy: 96 (63% Mo), 108 (×2, 70% Sr), 126 (×2, 57% O), 127 (×2, 42% Mo), 134 (64% Sr), 144 (84% Sr), 146 (×2, 56% O), 175 (100% O), 216 (×2, 90% O), 230 (100% O), 259 (85% O), 303 (×2, 83% O), 309 (100% O), 312 (99% O), 357 (94% O), 365 (×2, 91% O), 379 (100% O), 382 (97% O), 771 (81% O), 777 (×2, 78% O), 786 (×2, 78% O), 824 (78% O), 871 (100% O), 872 (100% O). In a polar crystal these are the transverse frequencies.", "Each element's frequency in cm⁻¹, if one of its atoms moved in every primitive cell, all in step, with the other atoms held, as a root mean square over sites and directions: Sr 119, Mo 390 and O 488. The root mean square of all the frequencies at Γ, with the three acoustic ones as zero, is 432 cm⁻¹."]}, "run_times": {"this_calculation": ["Our DFT code, PBE+U DFPT Γ-point phonons with their ground state (12 atoms, 75 k-points): 51 s on 16 vCPUs (Intel Xeon)."]}}